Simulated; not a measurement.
{"formula": "TaWSe4", "space_group": "P-6m2", "property": "magnetic moments under pressure", "method": {"name": "r²SCAN+rVV10, from cells of slightly less and more volume with the shape and atoms relaxed, at 0 K", "program": "dft", "known_error": "In our tests of r²SCAN on three strongly magnetic metals, the net moment's fall with pressure was within 12% of the measured one in two of them, but three times too small in YFe₂, and in 29 crystals whose d ln m/d ln V was 1 or more, another meta-GGA found no magnetic order in half, and typically differed by a factor of two in the rest."}, "notes": ["Its molecules, chains or layers are only weakly bound to one another, so the modulus, and any slope per GPa, is rough.", "The values leave out spin–orbit coupling.", "The remaining notes are on the crystal's structure and ground state.", "The magnetic orders were compared without spin–orbit coupling, which is strong on Ta, and can change which is lowest."], "caution": "The crystal's structure or ground state is in some doubt; see the notes after the results.", "values": {"log_moment_slope_with_log_volume": 1.25, "hydrostatic_bulk_modulus_GPa": 35.4}, "structure": {"cell": {"a": 3.381, "c": 13.038}, "sites": [["Ta", "1a", 0, 0, 0], ["W", "1b", 0, 0, 0.5], ["Se", "2h", "1/3", "2/3", 0.1295], ["Se", "2i", "2/3", "1/3", 0.3746]], "relaxed_in": "r²SCAN+rVV10", "starting_structure": "a calculated one from the Materials Project"}, "ground_state": {"method": "r²SCAN+rVV10", "program": "dft", "energy_above_hull_meV_per_atom": 19, "magnetic_order": "ferromagnetic", "kind_of_order_is_decided_in_this_method": false}, "notes_on_the_results": {"notes": ["With 2% less and more volume (steps of 0.02 in ln V), and the shape and atoms relaxed, in the same magnetic order, the pressure changes by +0.80 and −0.62 GPa, which is a bulk modulus of 35.4 GPa. Each 1% of volume changes a by 0.10% and c by 0.80%.", "The integral of the spin density's size, which is 0.12 μB per atom, changes by −2.35% when squeezed and by +2.66% when stretched, so d ln m/d ln V is 1.25. The net moment changes by −0.012 and +0.015 μB per formula unit.", "The remaining notes are on the crystal's structure and ground state.", "The crystal lies 19 meV per atom above another structure of this formula, one from our own calculations in space group Pm.", "The magnetic order is undecided, since the lowest states are too close to rank with confidence. DFT often gives a metal weak moments that the real one lacks, so this one's may not be real.", "Spin–orbit coupling takes the ground state's density of states at the Fermi level from 0.26 to 0.32 per eV per atom."]}, "run_times": {"this_property": ["r²SCAN+rVV10 relaxation in a fixed cell, 5 runs (6 atoms, 900 k-points, spin-polarised): from 15 s (1 step) to 39 s (4 steps) on 16 vCPUs, summing to 1.8 min."]}}